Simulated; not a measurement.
{"property": "migration barrier of a dopant or an impurity", "host": "LaAlO3", "host_structure": "rhombohedral", "guest": "H", "defect": "interstitial H", "charge": -1, "unpaired_electrons": 0, "choice_of_charge": "A rough first look in r²SCAN tried the charges +1 and −1. This one was taken as the lowest of those over part of the gap. It needn't be the stable one at a given Fermi level.", "definition": "The highest point of the lowest path that was found on which the guest can travel without end in at least one direction, counted from the defect's lowest form (a form is a relaxed local minimum), at a fixed charge and spin. As for diffusion in equilibrium, the path needn't pass through that form, though a guest that starts there has to get out of it first. The guest may take a host atom's site while that atom stays beside it (within 3.3 Å for the lowest form, unless the path has a lower one, and about 4.7 Å on the way, or 0.3 Å more in the larger cell). It leaves out the energy to form the defect, and any trapping at others.", "method": "Plane-wave PAW DFT in our DFT code, on the host's r²SCAN lattice, with the supercell fixed and all atoms free. Forms were relaxed from many starts and joined by climbing-image elastic bands, in r²SCAN at 420 eV, in 80 sites with one mean-value k-point. The search then went on from its low forms and hops in 270 sites with the Γ point. In all it took 54 relaxations and 53 bands in r²SCAN. r²SCAN's barrier is from single points on the deciding structures, at 520 eV with one mean-value k-point. HSE06's adds to each of those the change from r²SCAN to HSE06 in the 80-site cell, where both relaxed the forms and the bands. HSE06 had no search of its own. The barrier has no spin polarisation. Single points at 420 eV, with the searches' k-points, then tested the lowest form and the highest saddle against r²SCAN's triplet and, if that lay under 2.5 eV above, against a start with opposite spins. Warnings about magnetism can come from those. A charged cell has a uniform background, and no correction, which would nearly cancel in a barrier. There is no zero-point, thermal, spin–orbit or added dispersion term.", "known_errors": "Against measured barriers of interstitials, r²SCAN missed 13 in covalent semiconductors, mostly silicon, by 0.11 eV on average (at worst 0.75 too low); 5 of H, Li and He in TiO₂, SnO₂ and In₂O₃ by 0.42 eV on average (at worst 1.15 too low); and 10 loosely measured ones, most in nitrides, by 0.43 eV on average (at worst 1.15 too low). HSE06 did about as well. None was of a halogen or in HfO₂, ZrO₂ or Al₂O₃, and a measured barrier can include trapping or be along a harder direction. The search can miss a lower form or path. A second one, with other random starts and twice the effort, moved 3 of 97 barriers by over 0.1 eV. VASP, on the same structures, came within 0.02 eV of 18 r²SCAN barriers of closed-shell defects in hosts with a gap, on average, and 0.11 at worst.", "migration_barrier_eV": {"r2SCAN": 1.12, "HSE06": 1.04}, "r2SCAN_barrier_is_for_travel": "within the (0 0 1) plane", "directions": {"about": "These are r²SCAN's as relaxed, and those by extent count from form A. Directions and planes are in the conventional cell, and stand for their equivalents, which together may span more dimensions than one path does. All but the lowest had a lighter search, and so are upper bounds.", "r2SCAN_barriers_by_extent_of_travel_eV": {"within the (0 0 1) plane": 1.11, "in all three dimensions": 1.16}}, "path": {"about": "Structures and energies here are r²SCAN's as relaxed, before the final single points, and energies count from form A. A letter stands for all of a form's copies by symmetry, and a hop may be taken either way. Up to five of the lowest forms are listed, with those on the path. Other atoms than those named may lie well off their sites.", "forms": {"A": {"r2SCAN_energy_eV": 0.0, "is": "H between the sites. Nearest to the guest are 2 La at 1.93 to 1.94 Å and 4 O at 2.08 to 2.11 Å."}, "B": {"r2SCAN_energy_eV": 1.54, "is": "H between the sites. Nearest to the guest are 1 O at 0.98 Å and 1 O at 1.72 Å."}, "C": {"r2SCAN_energy_eV": 1.54, "is": "H 0.9 Å from a site of O. Nearest to the guest are 1 O at 0.98 Å and 1 O at 1.71 Å."}}, "hops": [{"hop": 1, "between": ["A", "A"], "largest_moves": "H by 2.7 Å", "r2SCAN_energies_along_it_eV": [0.0, 0.09, 0.49, 1.11, 0.51, 0.1, 0.0], "is_the_highest": true}], "a_sequence_of_hops_that_repeats": [1, 1], "at_the_highest_saddle": "Nearest to the guest are 1 Al at 1.68 Å, 1 O at 1.84 Å and 1 La at 2.01 Å."}, "r2SCAN_as_relaxed_by_sites_in_the_supercell_eV": {"80": 1.24, "270": 1.11, "80, for the larger cell's form and saddle": 1.24}, "structures": {"about": "The cells are the host's r²SCAN ones. The atoms are those within 4.5 Å of the guest, in Å from it, as r²SCAN relaxed them. The saddle needn't lie beside the lowest form.", "space_group": "R-3c (167)", "conventional_cell_ang": [[5.368, 0.0, 0.0], [-2.684, 4.649, 0.0], [0.0, 0.0, 13.11]], "supercell_ang": [[-8.052, -4.649, 13.11], [-8.052, 4.649, -13.11], [0.0, -9.297, -13.11]], "lowest_form": ["H 0.00 0.00 0.00", "La 1.38 -0.77 1.11", "La -1.38 0.77 -1.12", "O 0.10 1.64 1.27", "O -0.09 -1.65 -1.28", "O -1.58 -0.81 1.14", "O 1.58 0.80 -1.14", "Al -1.35 0.78 2.20", "Al 1.35 2.33 0.00", "Al -1.35 -2.34 -0.01", "Al 1.35 -0.78 -2.20", "O -0.08 2.95 -1.09", "O 0.08 -2.96 1.08", "O -2.60 1.70 1.10", "O -0.10 -0.15 3.29", "O 0.10 0.14 -3.30", "O 2.61 -1.71 -1.11", "O 2.79 1.71 1.09", "O -2.78 -1.72 -1.09", "O -3.94 0.73 -1.04", "O 3.95 -0.73 1.03", "O 2.60 0.09 3.24", "O -2.60 -0.10 -3.24", "La -1.32 3.85 1.09", "La -1.35 -2.32 3.25", "La 1.35 2.31 -3.26", "La 1.32 -3.86 -1.10", "La 1.33 2.32 3.28", "La -1.33 -2.33 -3.28", "La -4.02 -0.77 1.10", "La 4.03 0.77 -1.10", "O -1.27 2.28 3.38", "O 1.27 3.96 1.01", "O 1.27 -2.28 -3.39", "O -1.26 -3.96 -1.02", "O -2.79 0.11 3.26", "O 2.61 3.22 -1.14", "O -2.60 -3.23 1.14", "O 2.80 -0.11 -3.26", "O 1.46 -2.37 3.34", "O -1.45 2.36 -3.35", "O -2.78 3.18 -1.15", "O 2.78 -3.18 1.14"], "highest_saddle": ["H 0.00 0.00 0.00", "Al -0.59 -0.44 1.51", "O 1.26 1.07 0.80", "La -0.57 -0.45 -1.88", "O -0.45 -2.08 0.50", "O -2.13 0.20 0.54", "O 2.00 -0.39 -1.67", "Al 2.30 1.26 -0.66", "La -0.43 2.64 0.43", "La 2.14 -1.84 0.42", "O 0.94 2.08 -1.74", "O 0.90 -1.05 2.56", "O -0.71 1.13 2.61", "O -1.75 1.78 -1.74", "O -1.76 -1.33 2.66", "O 0.91 -2.84 -1.75", "Al -3.20 1.15 -0.66", "Al -0.51 -3.52 -0.66", "O 3.62 0.31 0.35", "O -1.78 -2.63 -1.81", "La 2.27 1.18 2.70", "La -3.20 -1.97 0.42", "O -3.33 -0.40 -1.78", "Al -0.49 2.70 -2.83", "O 2.61 2.97 0.21", "Al 2.18 -1.92 -2.83", "O -3.04 2.71 0.42", "O -0.35 1.16 -3.95", "O 0.76 -1.29 -3.94", "La -3.20 1.16 2.60", "O 0.94 3.35 2.57", "La -0.50 -3.49 2.60", "O 3.62 1.76 -1.87"]}, "warnings_in_any_run_including_those_set_aside": {"cutoff_below_recommended": "The cutoff of 420 eV is below the recommended 500 eV.", "neb_end_point": "The first end point is at least 0.044 eV higher than another geometry on the same side of the energy maximum, so the barrier from this end point is underestimated."}, "run_times": ["a first look at one charge, with several r²SCAN relaxations side by side, in our DFT code (81 atoms): 243 s on 16 vCPUs (AMD EPYC).", "a stretch of the search, which is many r²SCAN relaxations and elastic bands, in our DFT code, 2 runs (81 to 271 atoms): 4,130 to 4,546 s each on 16 vCPUs (AMD EPYC).", "r²SCAN single point, in our DFT code, 2 runs (81 atoms): 14 to 18 s each on 16 vCPUs (AMD EPYC).", "r²SCAN single point, at the higher cutoff and on the finer mesh, in our DFT code, 4 runs (271 atoms): 92 to 99 s each on 16 vCPUs (AMD EPYC).", "relaxations in r²SCAN and then in HSE06, in our DFT code (81 atoms): 86 s on 16 vCPUs (AMD EPYC).", "elastic bands in r²SCAN and then in HSE06, with their ends' relaxations, in our DFT code, 3 runs (81 atoms): 337 to 382 s each on 16 vCPUs (AMD EPYC).", "HSE06 single point, in our DFT code (81 atoms): 51 s on 16 vCPUs (AMD EPYC).", "r²SCAN single points that test a closed shell against spin-polarised states, in our DFT code, 3 runs (81 to 271 atoms): 42 to 183 s each on 16 vCPUs (AMD EPYC)."]}